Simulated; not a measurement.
{"formula": "NaAgO", "space_group": "I4/mmm", "property": "infrared spectrum", "method": {"name": "r²SCAN, from the harmonic vibrations at Γ and the Born charges", "program": "dft", "known_error": "In our tests of r²SCAN on 200 measured infrared and Raman lines of 41 crystals, half of the frequencies were within 1.6% and nine in ten within 7%, soft ones worst, but no intensity was compared with a measurement."}, "notes": ["Only a few kinds of bond are examined in naming a mode's motion, so it may also stretch others.", "The lines are at their harmonic, transverse frequencies. Stability away from Γ wasn't calculated. Intensities are areas, averaged over directions and for a mole of the formula as it's written. A relative one has the largest as 100, and is null where symmetry forbids the line. Brackets give the direction of the field that is absorbed. Only the main shares of the kinetic energy are given.", "The remaining notes are on the crystal's structure and ground state.", "r²SCAN puts Cu's and Ag's filled d levels too high, so such a compound's gap is typically 0.8 to 1.5 eV too narrow, and can close."], "values": {"infrared_active_lines": 7, "strongest_line_cm-1": 496, "its_intensity_km_per_mol": 483, "total_intensity_km_per_mol": 745, "highest_polar_longitudinal_frequency_cm-1": 551, "lines": [{"frequency_cm-1": 59, "symmetry": "Eg", "relative_intensity": null, "raman_active": true, "kinetic_energy": "Ag 90%", "motion": "turns Ag₄O₄ groups"}, {"frequency_cm-1": 64, "symmetry": "B2g", "relative_intensity": null, "raman_active": true, "kinetic_energy": "Ag 99%", "motion": "bends Ag₄O₄ groups"}, {"frequency_cm-1": 71, "symmetry": "A2g", "relative_intensity": null, "raman_active": false, "kinetic_energy": "Ag 71%, O 19%", "motion": "turns Ag₄O₄ groups"}, {"frequency_cm-1": 85, "symmetry": "B1u", "relative_intensity": null, "raman_active": false, "kinetic_energy": "Ag 100%", "motion": "bends Ag₄O₄ groups"}, {"frequency_cm-1": 94, "symmetry": "B1g", "relative_intensity": null, "raman_active": true, "kinetic_energy": "Ag 63%, Na 20%, O 18%", "motion": "bends Ag₄O₄ groups"}, {"frequency_cm-1": 101, "symmetry": "A1g", "relative_intensity": null, "raman_active": true, "kinetic_energy": "Ag 100%", "motion": "bends Ag₄O₄ groups"}, {"frequency_cm-1": 110, "symmetry": "Eu (⊥ c)", "relative_intensity": 0, "raman_active": false, "kinetic_energy": "Ag 79%, Na 17%", "motion": "bends Ag₄O₄ groups"}, {"frequency_cm-1": 153, "symmetry": "A2u (∥ c)", "relative_intensity": 1, "raman_active": false, "kinetic_energy": "Na 54%, Ag 26%, O 20%"}, {"frequency_cm-1": 170, "symmetry": "A2g", "relative_intensity": null, "raman_active": false, "kinetic_energy": "Na 89%"}, {"frequency_cm-1": 171, "symmetry": "Eu (⊥ c)", "relative_intensity": 3, "raman_active": false, "kinetic_energy": "Na 83%, Ag 15%"}, {"frequency_cm-1": 171, "symmetry": "Eg", "relative_intensity": null, "raman_active": true, "kinetic_energy": "Na 58%, O 32%"}, {"frequency_cm-1": 199, "symmetry": "B1g", "relative_intensity": null, "raman_active": true, "kinetic_energy": "Na 80%, Ag 18%"}, {"frequency_cm-1": 209, "symmetry": "Eu (⊥ c)", "relative_intensity": 15, "raman_active": false, "kinetic_energy": "Na 83%"}, {"frequency_cm-1": 211, "symmetry": "B2g", "relative_intensity": null, "raman_active": true, "kinetic_energy": "Na 99%"}, {"frequency_cm-1": 212, "symmetry": "B2u", "relative_intensity": null, "raman_active": false, "kinetic_energy": "Na 52%, O 48%"}, {"frequency_cm-1": 232, "symmetry": "A1g", "relative_intensity": null, "raman_active": true, "kinetic_energy": "Na 100%"}, {"frequency_cm-1": 344, "symmetry": "B2u", "relative_intensity": null, "raman_active": false, "kinetic_energy": "O 52%, Na 48%"}, {"frequency_cm-1": 347, "symmetry": "Eg", "relative_intensity": null, "raman_active": true, "kinetic_energy": "O 63%, Na 37%"}, {"frequency_cm-1": 352, "symmetry": "A2u (∥ c)", "relative_intensity": 21, "raman_active": false, "kinetic_energy": "O 69%, Na 31%", "motion": "bends Ag₄O₄ groups"}, {"frequency_cm-1": 446, "symmetry": "Eu (⊥ c)", "relative_intensity": 13, "raman_active": false, "kinetic_energy": "O 99%", "motion": "stretches Ag–O"}, {"frequency_cm-1": 469, "symmetry": "A2g", "relative_intensity": null, "raman_active": false, "kinetic_energy": "O 81%, Ag 19%", "motion": "stretches Ag–O antisymmetrically"}, {"frequency_cm-1": 475, "symmetry": "B2g", "relative_intensity": null, "raman_active": true, "kinetic_energy": "O 100%", "motion": "stretches Ag–O"}, {"frequency_cm-1": 493, "symmetry": "B1g", "relative_intensity": null, "raman_active": true, "kinetic_energy": "O 80%, Ag 20%", "motion": "stretches Ag–O"}, {"frequency_cm-1": 496, "symmetry": "Eu (⊥ c)", "relative_intensity": 100, "raman_active": false, "kinetic_energy": "O 82%, Ag 17%", "motion": "stretches Ag–O"}, {"frequency_cm-1": 513, "symmetry": "A1g", "relative_intensity": null, "raman_active": true, "kinetic_energy": "O 100%", "motion": "stretches Ag–O symmetrically"}]}, "structure": {"cell": {"a": 9.426, "c": 4.6}, "sites": [["Na", "8i", 0.3405, 0, 0], ["Ag", "8h", 0.3421, 0.3421, 0], ["O", "8j", 0.1903, 0.5, 0]], "relaxed_in": "r²SCAN", "starting_structure": "a measured one from the Crystallography Open Database"}, "ground_state": {"method": "r²SCAN", "program": "dft", "energy_above_hull_meV_per_atom": 0, "magnetic_order": "none"}, "notes_on_the_results": {"notes": ["By symmetry, the optical modes are 3A1g + 3B1g + 3B2g + 3Eg, seen in Raman spectra alone; 2A2u + 5Eu, seen in infrared spectra alone; and 3A2g + B1u + 2B2u, seen in neither.", "The Born charges, as means over directions and each element's atoms, are 1.08 for Na, 0.56 for Ag and −1.65 for O. A line's dipole needn't follow from the mean Born charges, since their principal values run from −0.16 to 1.81 for Ag and from −2.41 to −0.95 for O."]}, "run_times": {"this_property": ["r²SCAN DFPT Γ-point phonons, permittivity and Born charges with their ground state (12 atoms, 81 k-points, further k-points of its own for the field's response): 34 s on 16 vCPUs (AMD EPYC)."]}}